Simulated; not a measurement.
{"formula": "MgCdSe2", "space_group": "R3m", "property": "self-trapping of a carrier as a small polaron", "of": {"carrier": "hole"}, "method": {"name": "r²SCAN+rVV10 supercell at one k-point, searched from several distortions in PBEsol, with the carrier's self-interaction avoided by taking its energy from an orbital of the distorted, neutral cell and its forces from a run with a twentieth of it", "program": "VASP 6.6.1, with our DFT code for the permittivities", "known_error": "In 34 cases in oxides and halides, of which only three were free holes, it agreed with measurement on whether a carrier traps itself."}, "notes": ["The remaining notes are on the crystal's structure and ground state.", "The gap in r²SCAN+rVV10 is typically 20 to 30% too narrow, by our tests."], "caution": "Some of these results are doubtful; see the notes after them.", "structure": {"cell": {"a": 4.256, "c": 20.802}, "sites": [["Mg", "3a", 0, 0, 0], ["Cd", "3a", 0, 0, 0.4979], ["Se", "3a", 0, 0, 0.3709], ["Se", "3a", 0, 0, 0.8768]], "relaxed_in": "r²SCAN+rVV10", "starting_structure": "a calculated one from the Alexandria database"}, "values": {"trapping_energy_eV": 0.0}, "ground_state": {"method": "r²SCAN+rVV10", "program": "our DFT code", "energy_above_hull_meV_per_atom": 15, "magnetic_order": "none"}, "notes_on_the_results": {"notes": ["The supercell has 48 atoms, and its images lie 11.3 Å apart. In that cell, at one mean-value k-point, away from Γ, VASP relaxed four starting distortions with PBEsol, in which none bound the hole, and then the likeliest of them with r²SCAN+rVV10. In r²SCAN+rVV10, at that k-point, the undistorted cell's highest filled orbital is 84% on Se and 16% on Cd, counting only what lies within spheres about the atoms.", "No self-trapped hole was found. From the likeliest starting structure it spread too far to count as localised in both functionals, even when the forces that it exerts on the atoms were artificially increased. So the trapping energy is given as 0. A large polaron, wider than the cell, isn't ruled out.", "A starting distortion around a single atom was calculated for Se, and for no other element. The valence-band top is mixed with Cd's 4d levels, which r²SCAN+rVV10 puts too high. That favours a free hole, so a hole that would trap itself may have been missed.", "Another form of this crystal is 1 meV per atom lower, so this one may be unstable to a distortion that this supercell can't hold."]}, "run_times": {"this_property": ["Our DFT code, r²SCAN single point, 2 runs (4 atoms): 6 s (108 k-points) and 9 s (392 k-points) on 4 vCPUs (AMD EPYC).", "Our DFT code, r²SCAN single point with band energies, 2 runs (4 atoms, 108 k-points): 6 s (bands at 3 k-points) and 9 s (bands at 68 k-points) on 4 vCPUs (AMD EPYC).", "Our DFT code, r²SCAN DFPT Γ-point phonons, permittivity and Born charges with their ground state (4 atoms, 196 k-points, further k-points of its own for the field's response): 69 s on 4 vCPUs (Intel Xeon).", "pydefect, finite-size charge corrections: 3 s on 4 vCPUs (AMD EPYC)."]}}